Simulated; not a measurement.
{"formula": "AgZn4Al7", "space_group": "P-3m1", "property": "plasma frequency and Fermi velocity", "method": {"name": "r²SCAN", "program": "The DFT code and BoltzTraP2 26.3.1", "known_error": "In our tests on 28 metals, its plasma frequencies missed the measured ones by 13% in the median and were mostly too high, most of all in the magnets Fe and FeSn, at 1.7 and 2.6 times the measured."}, "notes": ["BoltzTraP2 interpolated the bands from 6389 irreducible k-points. The sums over the Fermi surface are at 300 K, without spin–orbit coupling. The plasma frequency is Drude's, unscreened. All electrons are taken to have one mean free path λ, which isn't calculated. Correlations that make electrons heavier are left out."], "values": {"plasma_frequency_eV": 8.4, "rms_fermi_velocity_1e5_m_per_s": 11.4, "resistivity_times_mean_free_path_1e-16_ohm_m2": 8.69, "lowest_plasma_frequency_eV": 7.75, "highest_plasma_frequency_eV": 8.71, "resistivity_times_mean_free_path_along_best_axis_1e-16_ohm_m2": 8.06, "resistivity_times_mean_free_path_along_worst_axis_1e-16_ohm_m2": 10.3}, "structure": {"cell": {"a": 2.853, "c": 26.601}, "sites": [["Ag", "1a", 0, 0, 0], ["Zn", "2d", "1/3", "2/3", 0.1669], ["Zn", "2d", "1/3", "2/3", 0.4171], ["Al", "1b", 0, 0, 0.5], ["Al", "2c", 0, 0, 0.2493], ["Al", "2d", "1/3", "2/3", 0.6656], ["Al", "2d", "1/3", "2/3", 0.9151]], "relaxed_in": "r²SCAN", "starting_structure": "a calculated one from the Alexandria database"}, "ground_state": {"method": "r²SCAN", "program": "dft", "energy_above_hull_meV_per_atom": 37, "magnetic_order": "none"}, "notes_on_the_results": {"notes": ["The plasma frequency is 8.71 eV in the ab plane and 7.75 along c, with a root mean square of 8.40. On their own k-mesh, these sums have 0.33 states per eV and atom at the Fermi level.", "The resistivity times λ is 8.06 × 10⁻¹⁶ Ω m² in the ab plane and 10.3 along c, with a harmonic mean of 8.69."]}, "run_times": {"this_property": ["r²SCAN single point with band energies, 19 runs (12 atoms, 392 k-points): from 7 s (bands at 60 k-points) to 22 s (bands at 913 k-points) on 16 vCPUs, summing to 4.7 min.", "BoltzTraP2, band interpolation and Boltzmann transport, 5 runs (12 atoms, 11 bands): from 17 s (60 irreducible k-points) to 65 s (2,519 irreducible k-points) on 4 vCPUs (AMD EPYC), summing to 2.5 min.", "BoltzTraP2, band interpolation and Boltzmann transport (12 atoms, 11 bands, 6,389 irreducible k-points): 3.5 min on 32 vCPUs (AMD EPYC).", "Together these used 3.3 vCPU-hours."]}}